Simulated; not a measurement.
{"formula": "Sc5PtIn4", "space_group": "P4/mmm", "property": "relaxed structure and formation energy", "method": {"name": "r²SCAN", "program": "dft", "known_error": "On alloys and other crystals with few anions or none in our tests, it missed measured formation enthalpies by 0.05 eV per atom and volumes by 1.5% on average. Its competing phases and elements may have used any of our builds. Put on one zero, their energies agreed within 0.13 meV per atom in nine of ten, but about one magnetic run in fifty ended in another state."}, "notes": ["A learned potential took the relaxation's first steps, and DFT finished it. No distortion of lower symmetry was looked for, except any that an order of spins or orbitals brings, so the crystal may be unstable against one.", "The values with spin–orbit coupling rest on a further run, with no atom moved and the spins started along c. All the others leave it out.", "The hull is built from a list of measured and predicted phases of these elements, in the same method. Most of those were relaxed by a learned potential and then loosely by DFT, which in a few left the potential's cell as it was.", "In our tests the cohesive energies of 22 transition metals missed by 0.4 eV per atom on average, and a compound carries its elements' errors in proportion.", "The states at the Fermi level are averaged over about 0.1 eV.", "A label such as Sc1 counts that element's sites, in the structure's order.", "The formation energy is relative to hcp Sc (ferromagnetic in r²SCAN, unlike the real metal; the moments lower that metal by about 40 meV per Sc atom), fcc Pt and tetragonal In.", "Our list of phases has no other structure of this formula, so none was compared.", "r²SCAN can give a metal moments that are too large, or that the real one lacks, and can choose the wrong order."], "caution": "Some of these results are doubtful; see the notes after them.", "structure": {"cell": {"a": 3.239, "c": 20.501}, "sites": [["Sc", "1a", 0, 0, 0], ["Sc", "2g", 0, 0, 0.21], ["Sc", "2g", 0, 0, 0.4202], ["Pt", "1d", 0.5, 0.5, 0.5], ["In", "2h", 0.5, 0.5, 0.1049], ["In", "2h", 0.5, 0.5, 0.3138]], "relaxed_in": "r²SCAN", "before_relaxation": {"source": "a calculated one from the Alexandria database", "space_group": "P4/mmm", "cell": {"a": 3.314, "c": 19.75}, "sites": [["Sc", "1a", 0, 0, 0], ["Sc", "2g", 0, 0, 0.2088], ["Sc", "2g", 0, 0, 0.4183], ["Pt", "1d", 0.5, 0.5, 0.5], ["In", "2h", 0.5, 0.5, 0.1045], ["In", "2h", 0.5, 0.5, 0.3126]]}}, "values": {"formation_energy_eV_per_atom": -0.697, "energy_above_hull_meV_per_atom": 35, "cohesive_energy_eV_per_atom": 4.24, "band_gap_eV": 0.0, "states_at_fermi_level_per_eV_per_atom": 0.59, "unenhanced_sommerfeld_coefficient_mJ_per_K2_per_mol_of_atoms": 1.38, "density_g_per_cm3": 6.79, "volume_Å3_per_atom": 21.51, "magnetic_order": "ferrimagnetic", "kind_of_order_is_decided_in_this_method": false, "net_moment_μB_per_formula_unit": 0.34, "formation_energy_with_spin_orbit_eV_per_atom": -0.695, "band_gap_with_spin_orbit_eV": 0.0, "dimensions_of_bonding": 3, "is_polar": false, "nearest_neighbours_Å": {"Sc–Pt": 2.82, "Sc–In": 3.13}, "neighbours": {"Sc1": "8 In at 3.14 Å and 4 Sc at 3.24 Å [cuboctahedron]", "Sc2": "8 In (4 at 3.13 and 4 at 3.14 Å) and 4 Sc at 3.24 Å [cuboctahedron]", "Sc3": "4 Pt at 2.82 Å, 4 In at 3.16 Å and 5 Sc (4 at 3.24 and 1 at 3.27 Å)", "Pt": "8 Sc at 2.82 Å and 4 Pt at 3.24 Å", "In1": "8 Sc at 3.14 Å and 4 In at 3.24 Å [cuboctahedron]", "In2": "8 Sc (4 at 3.13 and 4 at 3.16 Å) and 4 In at 3.24 Å [cuboctahedron]"}, "shortest_distances_of_other_pairs_Å": {"Pt–In": 3.82}, "lowest_mixture_of_other_formulas": [{"formula": "Sc11Pt4In9", "space_group": "Cmmm", "share_of_atoms": 0.533, "formation_energy_eV_per_atom": -0.869, "structure_is_from": "Alexandria"}, {"formula": "ScIn", "space_group": "P4/mmm", "share_of_atoms": 0.333, "formation_energy_eV_per_atom": -0.556, "structure_is_from": "the Materials Project"}, {"formula": "Sc8PtIn3", "space_group": "P6_3mc", "share_of_atoms": 0.133, "formation_energy_eV_per_atom": -0.623, "structure_is_by_analogy": true}], "energy_above_that_mixture_meV_per_atom": 35}, "notes_on_the_results": {"notes": ["The relaxed crystal is itself among the listed phases, one from Alexandria.", "The magnetic order is undecided, since the lowest states are too close to rank with confidence.", "Its states at the Fermi level have no value with spin–orbit coupling, since the ground state and the further runs with it and without it don't all have the same net moment, which may or may not be the coupling's doing."]}, "run_times": {"relaxation_and_ground_state": ["The learned potential PET-MAD, first guess at the structure, which DFT may not use (10 atoms): 13 s on 4 vCPUs (AMD EPYC).", "r²SCAN single point, 8 runs (10 atoms): from 12 s (196 k-points, light settings) to 26 s (196 k-points, spin-polarised, light settings) on 4 vCPUs, summing to 2.7 min.", "r²SCAN single point, 9 runs (spin-polarised): from 15 s (10 atoms, 484 k-points) to 29 s (20 atoms, 242 k-points) on 16 vCPUs (AMD EPYC), summing to 2.9 min.", "r²SCAN relaxation (10 atoms, 196 k-points, spin-polarised, 5 steps): 19 s on 16 vCPUs (AMD EPYC).", "r²SCAN single point, 5 runs (spin-polarised, light settings): from 24 s (20 atoms, 98 k-points) to 91 s (40 atoms, 72 k-points) on 16 vCPUs (AMD EPYC), summing to 3.4 min.", "r²SCAN single point with band energies (10 atoms, 484 k-points, bands at 126 k-points, spin-polarised): 24 s on 16 vCPUs (AMD EPYC).", "r²SCAN single point with density of states (10 atoms, 98 k-points, 784-point k-mesh for the density of states, spin-polarised): 13 s on 16 vCPUs (AMD EPYC).", "r²SCAN+SOC single point with density of states (10 atoms, 98 k-points, 784-point k-mesh for the density of states): 34 s on 16 vCPUs (AMD EPYC).", "Together these used 2.3 vCPU-hours."]}}